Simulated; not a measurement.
{"formula": "CsTlBr2", "space_group": "R-3m", "property": "band gap", "method": {"name": "HSE06, without phonons or spin–orbit coupling, but for the values that name the coupling", "program": "dft", "known_error": "In our tests on ten halides of Tl or Pb, HSE06 without spin–orbit coupling missed the measured gap by 0.3 eV on average, either way."}, "notes": ["HSE06's band edges were sought on its k-mesh, at points where the ground state's bands lie at or near their edges, and where its own levels pointed to a narrower gap. So a place that symmetry doesn't fix is usually taken from those bands, and is only rough.", "The change that spin–orbit coupling makes to the gap is from HSE06 made self-consistent with it.", "In our tests on five halides of Tl or Pb, HSE06's gap with the coupling was 0.4 to 1.0 eV narrower than the measured one.", "Coordinates of k are in the reciprocal axes of the conventional cell."], "values": {"band_gap_eV": 4.04, "gap_type": "indirect", "valence_top_at": "near k = (0.26, 0.26, 1.5)", "conduction_bottom_at": "zone-boundary point k = (0, 0, 1.5)", "least_direct_gap_eV": 4.27, "least_direct_gap_at": "zone-boundary point k = (0, 0, 1.5)", "band_gap_with_spin_orbit_eV": 3.83, "least_direct_gap_with_spin_orbit_eV": 4.03}, "structure": {"cell": {"a": 4.886, "c": 23.87}, "sites": [["Cs", "3a", 0, 0, 0], ["Tl", "3b", 0, 0, 0.5], ["Br", "6c", 0, 0, 0.242]], "relaxed_in": "r²SCAN+rVV10", "starting_structure": "a calculated one from the Alexandria database"}, "ground_state": {"method": "r²SCAN+rVV10", "program": "dft", "energy_above_hull_meV_per_atom": 48, "band_gap_eV": 3.49, "band_gap_with_spin_orbit_eV": 3.28, "magnetic_order": "none"}, "run_times": {"this_property": ["HSE06 single point with band energies, 2 runs (4 atoms): 5 s (32 k-points, bands at 1 k-point) and 9 s (25 k-points, bands at 2 k-points) on 16 vCPUs.", "HSE06+SOC single point with band energies (4 atoms, 25 k-points, bands at 2 k-points): 34 s on 16 vCPUs (Intel Xeon).", "Together these used 13 vCPU-minutes."]}}